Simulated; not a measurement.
{"formula": "AmPN3", "space_group": "C222_1", "property": "magnetic ground state among collinear orders", "method": {"name": "r²SCAN", "program": "dft", "known_error": "On compounds of Ce, Yb and the actinides in our tests, it told rightly whether a magnet has a net moment or is an antiferromagnet in 29 of 41, and gave moments to 30 of 43 that have no magnetic order."}, "notes": ["The moments are spins alone, and a site's is that within a sphere whose radius is about 0.4 of its atom's shortest bond.", "A label such as N1 counts that element's sites, in the structure's order.", "The values with spin–orbit coupling rest on a further run, with no atom moved and the spins started along c. All the others leave it out.", "The polarisation is averaged over about 0.1 eV.", "Rough estimates, from structures that learned potentials relaxed, put some other structures of this formula higher, and DFT didn't calculate them.", "Nearly all the compounds of Am from which the hull is built are copies of like elements' compounds, so a missing competing phase is likelier than usual.", "A partly filled 5f shell has several states in r²SCAN, and a calculation can end in one that is up to 0.1 eV per atom above the lowest, with another gap and another ranking of the magnetic orders. In our tests, r²SCAN's volumes for metals with moments on americium ran from 4 to 15% too large. In our tests against measurement, r²SCAN bound trivalent americium too weakly, by about 0.8 eV for each Am atom, and tetravalent by 0.4. So it can make americium divalent where it really isn't.", "The moments on americium are the spins alone, without the orbital moment. In trivalent americium, the usual kind, the orbital moment cancels the spin, so americium may really have no moment.", "r²SCAN can give a metal moments that are too large, or that the real one lacks, and can choose the wrong order."], "caution": "Some of these results are doubtful; see the notes after them.", "values": {"magnetic_order": "ferromagnetic", "kind_of_order_is_decided_in_this_method": true, "net_moment_μB_per_formula_unit": 5.0, "magnetisation_T": 0.88, "site_moments_μB": {"Am": 4.84, "N1": -0.05, "N2": -0.18}, "spin_polarisation_at_fermi_level_percent": 100, "whole_band_gap_of_the_insulating_spin_eV": 2.92, "with_spin_orbit": {"sizes_of_spin_moments_μB": {"Am": 4.62, "N": {"from": 0.04, "to": 0.15}}, "net_spin_moment_μB_per_formula_unit": 4.85}, "without_it_on_the_same_k_points": {"sizes_of_spin_moments_μB": {"Am": 4.84, "N": {"from": 0.05, "to": 0.18}}, "net_spin_moment_μB_per_formula_unit": 5.0}, "list_of_orders": [{"order": "parallel spins", "energy_meV_per_magnetic_atom": 0}, {"order": "spins opposed in none of the Am–Am pairs at 3.93 Å and all at 4.47 Å", "energy_meV_per_magnetic_atom": 6.7}, {"order": "spins opposed in 1/4 of the Am–Am pairs at 3.93 Å and half at 4.47 Å", "energy_meV_per_magnetic_atom": 23}, {"order": "spins opposed in half of the Am–Am pairs at 3.93 Å and none at 4.47 Å", "energy_meV_per_magnetic_atom": 38}, {"order": "spins opposed in all of the Am–Am pairs at 3.93 Å and all at 4.47 Å", "energy_meV_per_magnetic_atom": 79}]}, "structure": {"cell": {"a": 5.136, "b": 11.923, "c": 4.312}, "sites": [["Am", "4b", 0, 0.1641, 0.25], ["P", "4b", 0, 0.4195, 0.25], ["N", "4a", 0.6563, 0, 0], ["N", "8c", 0.2225, 0.3337, 0.3645]], "relaxed_in": "r²SCAN", "starting_structure": "a guess, made by putting other elements into another crystal's structure, with its cell estimated from like compounds, by learned potentials and a fit to DFT's volumes"}, "ground_state": {"method": "r²SCAN", "program": "dft", "energy_above_hull_meV_per_atom": 59}, "notes_on_the_results": {"notes": ["By their coarse meshes of k-points, the list's energies can be several meV off.", "This is the lowest state found from ten collinear starts. The list's distances and energies, per Am, are from rougher runs with fewer k-points, on the structure relaxed from parallel spins. With the full k-points, and relaxed only where that promised a gain, the best other state lies 6.7 meV per Am higher. The list leaves out further states, from +39 up.", "It is a half-metal, with its gap in the minority spin. DFT can miss strong correlation in the 5f bands of americium, so the real states at the Fermi level may be quite different.", "The ground state's bands, in r²SCAN, touch or overlap only slightly, and that functional can close a real gap.", "Spin–orbit coupling takes the ground state's density of states at the Fermi level from 0.11 to 0.09 per eV per atom."]}}